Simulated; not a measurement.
{"material": "amorphous Ge₁₄Si₁₄As₈Te₆₄", "family": "selector and phase-change alloys", "design": {"base": "Te", "second": "As", "second_percent": 8, "third": "Ge", "third_percent": 14, "fourth": "Si", "fourth_percent": 14}, "nominal_atomic_percent": {"As": 8.0, "Ge": 14.0, "Si": 14.0, "Te": 64.0}, "method": "A learned potential (a NEP) cooled 6 melts of about 100 atoms (starting temperature 1200 K) at 0.7 K/ps, under 0.3 GPa, and another, PET-MAD, annealed them. r²SCAN+rVV10 then relaxed each glass's atoms and volume at 0 K. The melts were cooled under a load, which was chosen to bring six trial glasses near their measured densities. So fast a quench leaves more disorder than a real glass has, and the composition may really crystallise or unmix. VASP then calculated the cells in r²SCAN+rVV10 at one k-point, without spin. A cell counts as relaxed if no force is over 0.15 eV/Å. A learned potential proposes how the ions follow a strain or a field, and directions in which it slides are pinned. That can leave one cell's modulus a fifth too high. The moduli are Voigt's averages, an upper bound. Neighbours are counted within 0.4 Å of the sum of their covalent radii but not across four-membered rings, and their means are over the atoms. The mean bond length averages each kind of bond's median. The formation energy is from the elements' crystals and molecules, whose runs had their own cutoff and k-meshes, with no correction. The electrons' responses are plain r²SCAN's. The spectrum is of independent electrons on a finer mesh, with the empty bands raised by HSE06's shift. Tauc's line is fitted where α is 100,000 to 400,000 per cm. The index is at 1550 nm, from that spectrum alone. The index leaves out the defects' absorption, below the Tauc gap or under 0.25 eV in r²SCAN. A nearly gapless cell's index can be a fifth from the others'.", "check_against_measurements": {"summary": "Against measurements on chalcogenide films and glasses, this method's mean error, and its root-mean-square error in a change, were: density 3% low and 4% (32 cases, and 1 with no value); Young's modulus 14% low and 20% (32 cases); index 7% high and 11% (18 cases); dielectric constant κ 4% high and 24% (8 cases, and 2 with no value); Tauc gap 22% low and 29% (27 cases). Over amorphous materials of all sorts, they were 1% high and 2% for 50 bond lengths, and 1% high and 13% for 53 coordination numbers. Between like materials the Tauc gap did no better than predicting no change. There were too few cases to judge dielectric constant κ. No formation energy or thermal conductivity was compared.", "properties": {"density": {"bar": "met", "least_change_taken_as_resolved": "10%"}, "Young's modulus": {"bar": "missed, with an error in a change of 20%, against a bar of 13% and 44% for predicting no change", "least_change_taken_as_resolved": "22%"}, "refractive index": {"bar": "missed, with an error in a change of 11%, against a bar of 3.5% and 22% for predicting no change", "least_change_taken_as_resolved": "13%"}, "mean bond length": {"bar": "missed, with an error in a change of 2.7% among films, against a bar of 2% and 22% for predicting no change", "least_change_taken_as_resolved": "4%"}, "mean coordination number": {"bar": "missed, with an error in a change of 13% (15% among films), against a bar of 10% and 69% for predicting no change", "least_change_taken_as_resolved": "17%"}}, "failed": {"Tauc gap, between like materials": "an error in a change of 29%, against a bar of 9% and 24% for predicting no change"}}, "remarks": ["Tauc's line is fitted to the cells' mean r²SCAN spectrum of independent electrons, raised by that much, where α is 100,000 to 400,000 cm⁻¹."], "density_g_per_cm3": {"mean": 4.952, "standard_error": 0.016, "cells": 6}, "youngs_modulus_gpa": {"mean": 19.697, "standard_error": 0.633, "cells": 6}, "refractive_index": {"mean": 3.754, "standard_error": 0.048, "cells": 4}, "tauc_gap_ev": {"mean": 0.677, "standard_error": 0.033, "cells": 4}, "mean_coordination": {"mean": 2.673, "standard_error": 0.011, "cells": 6}, "mean_bond_length_angstrom": {"mean": 2.604, "standard_error": 0.004, "cells": 6}, "formation_energy_ev_per_atom": {"mean": 0.049, "standard_error": 0.002, "cells": 6}, "reuss_lower_bound_on_youngs_modulus_gpa": 17.915, "neighbours": {"As": {"As": {"number": 0.208, "median_distance_angstrom": 2.51}, "Ge": {"number": 0.333, "median_distance_angstrom": 2.493}, "Si": {"number": 0.979, "median_distance_angstrom": 2.405}, "Te": {"number": 1.479, "median_distance_angstrom": 2.646}}, "Ge": {"As": {"number": 0.19, "median_distance_angstrom": 2.493}, "Ge": {"number": 0.19, "median_distance_angstrom": 2.493}, "Si": {"number": 0.036, "median_distance_angstrom": 2.422}, "Te": {"number": 3.333, "median_distance_angstrom": 2.636}}, "Si": {"As": {"number": 0.56, "median_distance_angstrom": 2.405}, "Ge": {"number": 0.036, "median_distance_angstrom": 2.422}, "Si": {"number": 0.19, "median_distance_angstrom": 2.365}, "Te": {"number": 3.214, "median_distance_angstrom": 2.535}}, "Te": {"As": {"number": 0.185, "median_distance_angstrom": 2.646}, "Ge": {"number": 0.729, "median_distance_angstrom": 2.636}, "Si": {"number": 0.703, "median_distance_angstrom": 2.535}, "Te": {"number": 0.49, "median_distance_angstrom": 2.833}}}, "spectrum": {"note": "Near and below the gap it includes the defect states that so fast a quench leaves.", "photon_energy_ev": [0.2, 0.7, 1.2, 1.7, 2.2, 2.7, 3.2, 3.7], "epsilon_2": [0.0, 4.856, 4.562, 7.867, 9.91, 10.515, 10.718, 10.572]}, "notes_on_the_results": {"remarks": ["Cell 2 gave no response to a field. Its gap in r²SCAN is under 0.25 eV, which is too narrow for a finite field.", "Cell 3 gave no response to a field. Its gap in r²SCAN is under 0.25 eV, which is too narrow for a finite field.", "Cell 4 gave no response to a field. Its gap in r²SCAN is under 0.25 eV, which is too narrow for a finite field.", "HSE06's highest filled and lowest empty levels at Γ, which may be a defect's, lie 0.94, 0.15, 0.26, 0.57 eV apart in the cells. It puts the six levels on each side of the gap 0.33 eV further apart, on average, than r²SCAN does.", "The cells' own indices are 3.823, 3.617, 3.845, 3.756, and those cells' mean density is 4.954 g/cm³.", "These cells' mean spectrum absorbs at the index's wavelength (α is about 40,000 cm⁻¹), so that figure is the real part."]}, "run_times": ["melt and quench on a learned NEP in LAMMPS, and an anneal on PET-MAD-S 1.6, 6 runs (100 atoms): 923 to 1,061 s each on 4 vCPUs (AMD EPYC).", "r²SCAN+rVV10 relaxation in VASP, 6 runs (100 atoms): 734 to 1,458 s each on 16 vCPUs (AMD EPYC, Intel Xeon).", "r²SCAN response to a field in VASP (100 atoms): 1,736 s on 16 vCPUs (Intel Xeon).", "r²SCAN+rVV10 force constants in VASP (100 atoms): 602 s on 16 vCPUs (Intel Xeon).", "r²SCAN+rVV10 elastic constants in VASP, 6 runs (100 atoms): 792 to 1,530 s each on 16 vCPUs (AMD EPYC, Intel Xeon).", "HSE06 levels in VASP, 4 runs (100 atoms): 201 to 305 s each on 16 vCPUs (AMD EPYC, Intel Xeon).", "r²SCAN optical spectrum in VASP, 4 runs (100 atoms): 690 to 910 s each on 16 vCPUs (AMD EPYC).", "r²SCAN response to a field in VASP, with no result, 3 runs: 100 to 182 s each on 16 vCPUs (AMD EPYC)."]}